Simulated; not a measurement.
{"formula": "PbTiO3", "space_group": "P4mm", "property": "a dopant's or impurity's charge states, levels and formation energy", "of": {"defect": "Nb on Ti's site"}, "series": ["Guests on Ti's site in PbTiO3 (P4mm)", "Nb on Ti's site in different crystals"], "results": {"r²SCAN": {"method": {"name": "r²SCAN supercell at one k-point, searched from several starting structures in PBEsol, corrected for its size, and set against HSE06's band edges, with the energies of the states that are stable or nearly so from a larger supercell of 115 atoms", "program": "VASP 6.6.1 for the supercells and the alignment of the band edges, and our DFT code for the host's permittivities, gap in HSE06 and competing phases, with our own scripts for the search, the relaxations and the size correction", "known_error": "As it's run here, against 33 measured levels of 4d and 5d metals on a site (21 in Si or Ge), this method was 0.18 eV off on average, or 14% of the gap (35% at worst), and mostly too high, where guessing mid-gap is 26% off. Any that it didn't find in the gap (5) count as at its edge. That passed our mark. As it's run here, 16 levels of single donors were 0.12 eV from measured ones on average, or 39% of their mean depth. It gave no value for 4 more, which may be the harder ones. The tests of the method as it's run here weren't blind: the calculation, and our rules for which values count, were refined after results on those cases had been seen, though nothing was fitted to them. With earlier builds and no larger supercell, a blind test missed our pass mark on 20 donors, whose depths were 0.15 eV from measured ones on average (75% of the mean depth). Formation energies were checked only for 8 interstitial 3d metals in Si, and were 0.43 eV (16%) from measured ones on average, and mostly too low.", "formation_energies": "They are VASP's, all raised by 0.16 eV, which is our DFT code's difference from it on single points at a charge of +1, each with its own elements. That is because VASP's PAW files here are lighter."}, "values": {"host_band_gap_in_HSE06_eV": 3.06, "stable_charges": [1, 0], "further_charges_may_be_stable": true, "transition_levels": [{"charges": "+1/0", "rests_on": "a hydrogen-like model with r²SCAN's band mass", "above_valence_band_eV": 3.04, "below_conduction_band_eV": 0.01, "kind": "shallow donor"}], "formation_energy_with_fermi_level_at_valence_band_top_eV": {"+1": -1.8, "0": 1.24}, "formation_energy_with_fermi_level_in_mid_gap_eV": -0.28, "growth_for_these_energies": {"favours_the_defect": "most", "chemical_potentials_from_elements_at_0_K_eV": {"Nb": -3.69, "Ti": -4.66}, "in_equilibrium_with": ["elemental Pb", "solid Pb₁₄Nb₁₀O₃₉ from the Materials Project", "solid PbTi₃O₇ from the Materials Project"]}}, "bader_charges": {"method": "Bader's partition of r²SCAN's density in our DFT code, on VASP's structures and spins, in units of e. They are usually much smaller than formal charges.", "by_the_cell's_charge": {"+1": {"guest": 2.81, "atom_that_it_replaces": 2.28, "nearest_neighbours": [{"element": "O", "count": 5, "mean_charge": -1.24, "in_the_perfect_crystal": -1.25}]}}}, "second_code": {"method": "Our DFT code repeated the stable states in r²SCAN as single points on VASP's structures and spins, with its own PAW files and its own energies of the elements. It then searched each for a lower electronic state, with the spin free and the atoms held. The structures, the band edges, any change in a larger supercell and any hydrogen-like estimate are taken from the first calculation, so those aren't checked.", "formation_energy_from_the_elements_in_mid_gap": {"dft_eV": 0.7, "difference_as_percent": 28.7}, "search_by_charge": {"+1": "It found no state more than 0.05 eV lower."}}}, "HSE06": {"method": {"name": "HSE06 supercell at one k-point, with the atoms relaxed from where r²SCAN left them after a search in PBEsol, and corrected for its size, with r²SCAN's changes of energy in a larger supercell of 115 atoms", "program": "Our DFT code, after the semilocal runs in VASP 6.6.1, with our own scripts for the search, the relaxations and the size correction", "known_error": "As it's run here, against 33 measured levels of 4d and 5d metals on a site (21 in Si or Ge), this method was 0.12 eV off on average, or 10% of the gap (32% at worst), and mostly too high, where guessing mid-gap is 26% off. Any that it didn't find in the gap (6) count as at its edge. That passed our mark. As it's run here, 19 levels of single donors were 0.10 eV from measured ones on average, or 32% of their mean depth. It gave no value for 1 more, which may be the harder ones. The tests of the method as it's run here weren't blind: the calculation, and our rules for which values count, were refined after results on those cases had been seen, though nothing was fitted to them. With an earlier build of VASP, no larger supercell and the atoms held, a blind test missed our pass mark on 20 donors, whose depths were 0.13 eV from measured ones on average (59% of the mean depth)."}, "values": {"host_band_gap_eV": 3.12, "stable_charges": [1, 0], "further_charges_may_be_stable": true, "transition_levels": [{"charges": "+1/0", "above_valence_band_eV": 2.83, "below_conduction_band_eV": 0.29, "doubt": "One of its states may have a widely spread carrier, so it is less sure"}]}}, "DD-RSH-CAM": {"method": {"name": "DD-RSH-CAM supercell at one k-point, with the atoms relaxed from where r²SCAN left them after a search in PBEsol, and corrected for its size, with r²SCAN's changes of energy in a larger supercell of 115 atoms", "program": "Our DFT code, after the semilocal runs in VASP 6.6.1, with our own scripts for the search, the relaxations and the size correction", "known_error": "As it's run here, against 31 measured levels of 4d and 5d metals on a site (21 in Si or Ge), this method was 0.17 eV off on average, or 13% of the gap (32% at worst), and mostly too high, where guessing mid-gap is 25% off. Any that it didn't find in the gap (6) count as at its edge. That passed our mark. It gave no value for 2 more. As it's run here, 20 levels of single donors were 0.15 eV from measured ones on average, or 50% of their mean depth, and mostly too deep. The tests of the method as it's run here weren't blind: the calculation, and our rules for which values count, were refined after results on those cases had been seen, though nothing was fitted to them. With an earlier build of VASP, no larger supercell and the atoms held, a blind test missed our pass mark on 17 donors, whose depths were 0.19 eV from measured ones on average (79% of the mean depth)."}, "values": {"host_band_gap_eV": 3.86, "stable_charges": [1, 0], "further_charges_may_be_stable": true, "transition_levels": [{"charges": "+1/0", "above_valence_band_eV": 3.11, "below_conduction_band_eV": 0.75}]}}}, "formation_energy_from_the_elements_in_mid_gap": {"about": "The guest comes from its element at 0 K, and any atom that it replaces returns to its own, so no compound limits their chemical potentials. The Fermi level is in the middle of HSE06's gap, and each method has its own lowest charge there. The elements have r²SCAN's structures and magnetic orders in each method, but for weak moments and moves worth under 0.05 eV, and any change that r²SCAN found in a larger supercell is added in each. Unless it's noted otherwise, the r²SCAN and rev-vdW-DF2 values are VASP's, shifted by our DFT code's difference from it on single points in r²SCAN. The HSE06 value comes from the same code and supercells as its levels, with no dispersion forces. The rev-vdW-DF2 value comes from single points in VASP on r²SCAN's structures and spins, at each charge within 0.5 eV of the lowest in r²SCAN. HSE06's and rev-vdW-DF2's formation energies haven't been checked against measurements. HSE06's value rests on elemental Nb and Ti, and a hybrid is poorly suited to a metal with partly filled d bands.", "r²SCAN": {"program": "VASP, shifted towards our DFT code", "charge": 1, "energy_eV": 0.7}, "HSE06": {"program": "our DFT code", "charge": 1, "energy_eV": 0.72, "by_charge_with_fermi_level_at_valence_band_top_eV": {"+1": -0.84, "0": 1.99}}, "rev-vdW-DF2": {"program": "VASP, shifted towards our DFT code", "charge": 1, "energy_eV": 0.8}, "agreement": {"on_the_sign": "they agree", "spread_eV": 0.1, "spread_as_percent_of_the_mean_size": 14}}, "explaining_quantities": {"about": "These are for the first supercell, and the charges that came out stable, except those whose energy is only an estimate. Each functional relaxes from the last one's structure, and stops once it's predicted to gain under 8 meV more (16 in r²SCAN, after its first step), so distances may be a few hundredths of an Å off its own minimum, or still the last one's. One k-point can split bonds that should be equal, by as much as 6% for a soft centre in a narrow gap, and so a splitting of that size doesn't show a real distortion. A guest's move off its site may be false too. Orbitals are Kohn–Sham ones at the supercell's one k-point, which misses the band edges, and count from that functional's own valence-band top with no correction for the cell's charge, so they aren't transition levels. The nearest atoms needn't all be bonded.", "host_band_edges_on_r²SCAN's_structure_with_the_mean_potentials_aligned": {"r²SCAN": {"valence_band_top_eV": 0.0, "conduction_band_bottom_eV": 2.14}, "HSE06": {"valence_band_top_eV": -0.37, "conduction_band_bottom_eV": 2.69}}, "host_static_permittivity_in_r²SCAN_principal_values": [16.8, 52.2, 52.2], "r²SCAN": {"moments_and_shares": "within VASP's atomic spheres", "nearest_atoms_of_the_replaced_atom_Å": {"O": [1.76, 1.97, 1.97, 1.97, 1.97]}, "by_charge": {"+1": {"no_atom_moved_in_this_functional": true, "nearest_atoms_Å": {"O": [1.82, 1.97, 1.98, 1.98, 1.98]}, "guest_off_its_site_Å": 0.09, "largest_move_of_a_host_atom_Å": 0.11, "the_cell's_moment_μB": 0, "highest_filled_orbital": {"eV": -0.53, "percent_on_the_guest": 0}, "lowest_empty_orbital": {"eV": 2.08, "percent_on_the_guest": 7}}}}, "HSE06": {"moments_and_shares": "Hirshfeld's and Voronoi's, in our DFT code", "nearest_atoms_of_the_replaced_atom_Å": {"O": [1.72, 1.98, 1.98, 1.98, 1.98]}, "by_charge": {"+1": {"nearest_atoms_Å": {"O": [1.78, 1.97, 1.97, 1.97, 1.97]}, "guest_off_its_site_Å": 0.09, "largest_move_of_a_host_atom_Å": 0.12, "the_cell's_moment_μB": 0, "highest_filled_orbital": {"eV": -0.56, "percent_on_the_guest": 0}, "lowest_empty_orbital": {"eV": 3.07, "percent_on_the_guest": 8}}, "0": {"nearest_atoms_Å": {"O": [1.79, 1.98, 1.98, 1.98, 1.98]}, "guest_off_its_site_Å": 0.09, "largest_move_of_a_host_atom_Å": 0.12, "the_cell's_moment_μB": 1, "moment_on_the_guest_μB": 0.16, "highest_filled_orbital": {"eV": 2.61, "percent_on_the_guest": 12}, "lowest_empty_orbital": {"eV": 3.28, "percent_on_the_guest": 8}}}}, "DD-RSH-CAM": {"moments_and_shares": "Hirshfeld's and Voronoi's, in our DFT code", "nearest_atoms_of_the_replaced_atom_Å": {"O": [1.71, 1.98, 1.98, 1.98, 1.98]}, "by_charge": {"+1": {"nearest_atoms_Å": {"O": [1.76, 1.97, 1.97, 1.97, 1.97]}, "guest_off_its_site_Å": 0.09, "largest_move_of_a_host_atom_Å": 0.12, "the_cell's_moment_μB": 0, "highest_filled_orbital": {"eV": -0.54, "percent_on_the_guest": 0}, "lowest_empty_orbital": {"eV": 3.78, "percent_on_the_guest": 12}}, "0": {"nearest_atoms_Å": {"O": [1.78, 2.06, 2.06, 2.06, 2.06]}, "guest_off_its_site_Å": 0.01, "largest_move_of_a_host_atom_Å": 0.09, "the_cell's_moment_μB": 1, "moment_on_the_guest_μB": 0.72, "highest_filled_orbital": {"eV": 1.96, "percent_on_the_guest": 57}, "lowest_empty_orbital": {"eV": 3.94, "percent_on_the_guest": 3}}}}}, "structure": {"host": {"relaxed_in": "r²SCAN", "relaxed_by": "our DFT code", "cell": {"a": 3.842, "c": 4.483}, "sites": [["Pb", "1a", 0, 0, 0], ["Ti", "1b", 0.5, 0.5, 0.4515], ["O", "1b", 0.5, 0.5, 0.8398], ["O", "2c", 0.5, 0, 0.3487]], "starting_structure": "a measured one from the Crystallography Open Database"}, "defect_in_r²SCAN": {"supercell_vectors_Å": [[7.685, -3.842, 4.483], [3.842, 7.685, -4.483], [-3.842, 7.685, 4.483]], "the_16_nearest_atoms_from_the_guest_by_charge_Å": {"+1": [["O", 0.01, 0.0, 1.82], ["O", -0.01, 1.93, -0.4], ["O", 0.0, -1.94, -0.4], ["O", -1.94, -0.01, -0.4], ["O", 1.94, 0.0, -0.4], ["O", 0.01, 0.0, -2.55], ["Pb", 1.98, 1.97, -2.0], ["Pb", 1.98, -1.98, -2.0], ["Pb", -1.98, 1.98, -2.0], ["Pb", -1.99, -1.99, -2.0], ["Pb", 1.93, -1.94, 2.54], ["Pb", -1.94, 1.92, 2.55], ["Pb", -1.95, -1.93, 2.54], ["Pb", 1.96, 1.95, 2.57], ["Ti", 0.0, 3.87, 0.08], ["Ti", 0.0, -3.87, 0.07]]}}}, "notes": {"on all the methods": ["Charges from +1 to −1 were calculated, in a supercell of 60 atoms whose images lie 9.7 Å apart. There, at one mean-value k-point, away from Γ, VASP relaxed 14 defect structures with PBEsol, and then, with r²SCAN, the best at each charge that the defect held. A relaxation stops, often at its first step in the second functional, once it is predicted to gain under 4 meV more in the first or 8 meV in the second (16 after its first step), and that gain is counted. One that runs out of steps may have up to 50 meV left. The size correction (after Kumagai and Oba) uses a static permittivity of 17 to 52 by axis. Of the structures in PBEsol, 4 began from random distortions, at a charge of +1. Where PBEsol left other forms near the best there, the lowest few were relaxed in r²SCAN too. That stage found no clearly lower state that is counted.", "Only the nearest neighbours are listed, so longer bonds may be left out.", "Every value leaves out spin–orbit coupling, which in r²SCAN narrows the host's gap by 0.02 eV (1%).", "The host was relaxed with its symmetry kept. On a coarser k-mesh that both codes took, VASP's gap with the supercell's PAW files differs from our DFT code's in HSE06 by −0.065 eV (−2.1%), and in DD-RSH-CAM by −0.062 eV (−1.7%). The conduction-band bottom is set by our DFT code's gap, so depths below it from VASP's cells would change by as much against VASP's own.", "DD-RSH-CAM's share of exact exchange comes from the electronic permittivity in r²SCAN, and wasn't made self-consistent. Fitted to the screening in the random-phase approximation on r²SCAN's bands, its inverse range is 1.40 Å⁻¹.", "The search can still miss a lower structure. In 91 settled defects of a random sample, twelve further random starting structures at each charge that they held lowered the least energy at some Fermi level by over 0.1 eV in 11, in r²SCAN's first supercell. The median of those falls was 0.4 eV (17% of the gap), and the largest 1.9 eV. Counting unstable charges too, 27 of 424 states fell by over 0.1 eV. This record's values include no such further random structures.", "To scale any error here, 0.1 eV is 3.3% of this crystal's gap in HSE06. The tests and other runs of ours that the methods' notes cite mostly used earlier builds of the programs."], "on r²SCAN": ["Aligned by the mean electrostatic potential, HSE06's valence-band top lies 0.37 eV below r²SCAN's, and its conduction-band bottom 0.55 eV above r²SCAN's, whose gap is 2.14 eV with the supercell's settings. Unless it is said below, a deep level stays put while those edges move, so its depth changes by that edge's shift.", "With r²SCAN, VASP also relaxed the states that are stable or nearly so in a larger supercell, of 115 atoms whose images lie 12.2 Å apart, and corrected them likewise. That changed their energies by +0.01 eV at +1. The results include those changes, while the structures are the first cell's. Any other charge takes the change of the nearest one that was repeated. Counting from the valence-band top, the first cell alone gave (+1/0) shallow, about 0.011 eV from the conduction-band bottom by a hydrogen-like model.", "The level (+1/0) is shallow: no deeper state of its electron was found by a search that began in PBEsol, and a hydrogen-like model with a calculated band mass of 1 free-electron masses binds it by roughly 0.011 eV.", "At a charge of +1, it has 5 O at 1.82 to 1.98 Å, where Ti had 5 O at 1.74 to 1.98 Å.", "Where Nb has a partly filled d or f shell, its levels are less sure, since r²SCAN misplaces such a shell. At a charge of −1 the extra electrons spread widely from each of the search's usual starting structures that settled in PBEsol, whose conduction band lies too low. So four distorted starting structures were relaxed again at a k-point where that band lies 0.40 eV higher. None gave a settled structure with those electrons localised in the gap. A DX centre isn't ruled out.", "O₂ is taken as no richer than at 1000 K and 1 bar, and all else is at 0 K. With the Fermi level less than 1.80 eV above the valence-band top its energy is below zero, so it would form until it had pushed the Fermi level back.", "In such a compound of Pb and Ti, HSE06's gap may be too wide as well as too narrow, and the levels' depths err with it. The edges' error also passes into the formation energies of charged states, and of those with a shallow or localised carrier.", "The chemical potentials rest on energies at 0 K in r²SCAN, by our DFT code, of the elements, the host and any competing phases, each relaxed within its symmetry and searched for lower magnetic states in small cells. Those phases were picked from lists of known and predicted crystals by earlier calculations and learned potentials' estimates, so one may have been missed. Unmeasured cells that seem to be only the host with a little of the guest weren't counted.", "The potentials depend on a compound of which our lists have no measured structure. If it isn't really so stable, the defect would usually cost less."], "on HSE06": ["Our DFT code then relaxed the perfect cell and two of the defect's structures in HSE06, on the same lattice. The perfect cell's atoms moved by up to 0.04 Å, which gained 0.22 eV, and the defect's structures were given the same moves beforehand. The valence-band top and the gap of 3.12 eV are HSE06's by our DFT code for the crystal's own cell, whose atoms were relaxed likewise, but on a k-mesh and with its symmetry kept. That widened the gap by 0.06 eV.", "A carrier is widely spread in the hybrid. Such an electron's level is less sure, and for interstitial 3d metals in Si has come out too shallow.", "At each structure's end our DFT code searched for a lower electronic state, with the net spin free. The atoms were held in that search, so it can miss a state that is lower only once they have moved. For the states that count it found none more than 0.03 eV lower.", "With r²SCAN, VASP also relaxed the states that are stable or nearly so in a larger supercell, of 115 atoms whose images lie 12.2 Å apart, and corrected them likewise. That changed their energies by +0.01 eV at +1. HSE06 wasn't run in that cell, and its energies at those charges are given the same changes. Any other charge takes the change of the nearest one that was repeated.", "As the Fermi level rises through the gap, the defect's charge goes from +1 to 0. (+1/0) lies 2.83 eV above the valence-band top and 0.29 eV below the conduction-band bottom. No negative state was found to be stable in the gap.", "Counting from the valence-band top, the study from r²SCAN's energies, in HSE06's gap of 3.06 eV on r²SCAN's structure, has (+1/0) shallow, about 0.011 eV from the conduction-band bottom by a hydrogen-like model.", "At a charge of +1, it has 5 O at 1.78 to 1.97 Å, where Ti had 5 O at 1.70 to 1.98 Å. At a charge of 0, with one unpaired electron, it has 5 O at 1.79 to 1.98 Å, where Ti had 5 O at 1.70 to 1.98 Å.", "The defect's own relaxation in HSE06 gained 0.00 eV at +1 and 0.01 eV at 0. At a charge of 0 a carrier has a wide orbital, which in so small a cell gains up to 0.16 eV too much by exchange with itself, so it may be bound that much less.", "The following capture's numbers are only for information, and aren't settled, since a carrier has a wide orbital, which so small a cell confines. At a charge of 0 the defect can capture a hole from the valence-band top, which frees 2.83 eV. The atoms then move, by 0.4 amu^½ Å in mass-weighted distance, and give 0.23 eV to phonons, so the emission peaks at 2.59 eV. Of that relaxation, 0.21 eV is the correction for the cell's size, mostly for the ions' polarisation beyond it. The motion and its forces are only those within the cell. They relax too little within the cell for the phonons' energy to be told from noise, but by a classical estimate the band is 0.26 eV wide at half its height at 300 K. As it came, that energy is 83 meV, for a Huang–Rhys factor of 2.8, which is only for information. The two states' parabolas cross 7.2 eV up, which is the classical barrier to capture without light. Any error in HSE06's gap passes into these energies.", "Where Nb has a partly filled d or f shell, its levels are less sure, since its starting structures and spins come from semilocal functionals, and a hybrid too can misplace such a shell. At a charge of −1 the extra electrons spread widely from each of the search's usual starting structures that settled in PBEsol, whose conduction band lies too low. So four distorted starting structures were relaxed again at a k-point where that band lies 0.40 eV higher. None gave a settled structure with those electrons localised in the gap. A DX centre isn't ruled out.", "In such a compound of Pb and Ti, HSE06's gap may be too wide as well as too narrow, and the levels' depths err with it."], "on DD-RSH-CAM": ["Our DFT code then relaxed the perfect cell and two of the defect's structures in DD-RSH-CAM, on the same lattice. The perfect cell's atoms moved by up to 0.05 Å, which gained 0.43 eV, and the defect's structures were given the same moves beforehand. The valence-band top and the gap of 3.86 eV are DD-RSH-CAM's by our DFT code for the crystal's own cell, whose atoms were relaxed likewise, but on a k-mesh and with its symmetry kept. That widened the gap by 0.10 eV. DD-RSH-CAM's share of exact exchange falls from 100% at short range to 17% at long range, which is the inverse of the crystal's electronic permittivity, and is half way between at 0.3 Å. Where a band edge is made of d levels whose shell isn't full, DD-RSH-CAM's gap can be far too wide: by 1 to 3 eV in the monoxides from MnO to NiO (Liu et al., 2020, J. Phys.: Condens. Matter 32, 015502). In our tests it is 0.7 eV too wide in TiO₂, whose shell is empty, and in LiCoO₂, whose cobalt has no moment, it is 6.5 eV where HSE06 gives 4.2.", "At each structure's end our DFT code searched for a lower electronic state, with the net spin free. The atoms were held in that search, so it can miss a state that is lower only once they have moved. For the states that count it found none more than 0.03 eV lower.", "With r²SCAN, VASP also relaxed the states that are stable or nearly so in a larger supercell, of 115 atoms whose images lie 12.2 Å apart, and corrected them likewise. That changed their energies by +0.01 eV at +1. DD-RSH-CAM wasn't run in that cell, and its energies at those charges are given the same changes. Any other charge takes the change of the nearest one that was repeated.", "No negative state was found to be stable in the gap.", "Counting from the valence-band top, the study from r²SCAN's energies, in HSE06's gap of 3.1 eV, has (+1/0) shallow, about 0.011 eV from the conduction-band bottom by a hydrogen-like model.", "At a charge of +1, it has 5 O at 1.76 to 1.97 Å, where Ti had 5 O at 1.69 to 1.98 Å. At a charge of 0, with one unpaired electron and 68% of the atoms' spin on one Nb, it has 5 O at 1.78 to 2.06 Å, where Ti had 5 O at 1.69 to 1.98 Å.", "The defect's own relaxation in DD-RSH-CAM gained 0.00 eV at +1 and 0.19 eV at 0.", "Of that relaxation, 0.35 eV is the correction for the cell's size, mostly for the ions' polarisation beyond it. The motion and its forces are only those within the cell. By the forces that set off that motion, the phonons' mean energy is 84 meV, and so the Huang–Rhys factor is 12. That makes the band 0.69 eV wide at half its height in the cold, and 0.72 eV at 300 K. The two states' parabolas cross 1.1 eV up, which is the classical barrier to capture without light. Any error in DD-RSH-CAM's gap passes into these energies. Stiff modes rule the phonons' mean energy, so the Huang–Rhys factor is a lower bound. This isn't the light of a transition within Nb's own d or f shells, which wasn't calculated. This hybrid's light, as it's calculated here, wasn't checked against measurement.", "Where Nb has a partly filled d or f shell, its levels are less sure, since its starting structures and spins come from semilocal functionals, and a hybrid too can misplace such a shell. At a charge of −1 the extra electrons spread widely from each of the search's usual starting structures that settled in PBEsol, whose conduction band lies too low. So four distorted starting structures were relaxed again at a k-point where that band lies 0.40 eV higher. None gave a settled structure with those electrons localised in the gap. A DX centre isn't ruled out."]}, "run_times": ["HSE06 single point, with a search for lower states, in our DFT code, 2 runs (60 atoms): 86 to 396 s each on 8 vCPUs (AMD EPYC).", "HSE06 relaxation, with a search for lower states, in our DFT code, 3 runs (60 atoms): 192 to 1,029 s each on 8 vCPUs (AMD EPYC, Intel Xeon).", "HSE06 band edges of the host in our DFT code (5 atoms): 8 s on 16 vCPUs (AMD EPYC).", "HSE06 relaxation of the host's own cell in our DFT code (5 atoms): 46 s on 8 vCPUs (Intel Xeon).", "HSE06 band edges of the host in our DFT code (5 atoms): 23 s on 8 vCPUs (Intel Xeon).", "DD-RSH-CAM single point, with a search for lower states, in our DFT code, 2 runs (60 atoms): 142 to 433 s each on 8 vCPUs (AMD EPYC, Intel Xeon).", "DD-RSH-CAM relaxation, with a search for lower states, in our DFT code, 3 runs (60 atoms): 430 to 1,765 s each on 8 vCPUs (AMD EPYC, Intel Xeon).", "DD-RSH-CAM band edges of the host in our DFT code (5 atoms): 13 s on 16 vCPUs (AMD EPYC).", "DD-RSH-CAM relaxation of the host's own cell in our DFT code (5 atoms): 74 s on 8 vCPUs (Intel Xeon).", "DD-RSH-CAM band edges of the host in our DFT code (5 atoms): 29 s on 8 vCPUs (AMD EPYC).", "HSE06 single point of a reference in our DFT code, 2 runs (1 to 2 atoms): 20 to 37 s each on 8 vCPUs (AMD EPYC).", "r²SCAN single point, with a search for lower states, in our DFT code, 2 runs (60 atoms): 41 to 57 s each on 8 vCPUs (AMD EPYC, Intel Xeon).", "r²SCAN single point of a reference in our DFT code, 2 runs (1 to 2 atoms): 5 to 6 s each on 8 vCPUs (AMD EPYC)."]}